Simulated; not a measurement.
{"formula": "Ca2Au2Hg3", "space_group": "Cmmm", "property": "Mössbauer parameters", "of": {"nucleus": "197Au"}, "method": {"name": "r²SCAN", "program": "dft", "known_error": "Those of linear gold(I) were 11 to 38% too small, and those of square-planar gold(III) up to 1.9 mm/s off, most of all where the measured one is near zero."}, "notes": ["Spin–orbit coupling is left out, which can move the gradients at and beside Au and Hg. In our tests it moved some heavy elements' by next to nothing, and Bi's in Bi₂Se₃ by over half.", "The line was fitted to shifts from −1.47 to +2.45 mm/s, so one outside that range may be further off."], "structure": {"cell": {"a": 4.389, "b": 20.579, "c": 3.768}, "sites": [["Ca", "4i", 0, 0.1622, 0], ["Au", "4j", 0, 0.2909, 0.5], ["Hg", "2a", 0, 0, 0], ["Hg", "4j", 0, 0.4287, 0.5]], "relaxed_in": "r²SCAN", "starting_structure": "a calculated one from the Alexandria database"}, "values": {"sites": {"Au": {"isomer_shift_mm_per_s": null, "quadrupole_splitting_mm_per_s": 2.87, "Vzz_1e21_V_per_m2": 26.4, "asymmetry": 0.36, "Vzz_axis": "along c"}}}, "ground_state": {"method": "r²SCAN", "program": "dft", "energy_above_hull_meV_per_atom": 12, "magnetic_order": "none"}, "notes_on_the_results": {"notes": ["The parameters are for atoms at rest. Velocities are for the γ ray of 77.3 keV. The splitting has the sign of eQVzz, for the ground level's tabulated quadrupole moment Q of +547 mb (Stone, IAEA, INDC(NDS)-0833, 2021).", "At Au the isomer shift comes out as +5.56 mm/s.", "By Löwdin's projections in the DFT code, Au's d orbitals hold 9.72 electrons, and dxy + dx²−y² − (dxz + dyz)/2 − dz² is −0.02, with z along the axis of Vzz. These counts move charge from anions to cations, so they compare only between sites with like neighbours, and to about 0.03 electron. A positive imbalance makes Vzz more positive, but uneven p orbitals, which aren't counted, often outweigh it.", "The isomer shift is against a source in Pt, from the density at the nucleus by a straight line that is fitted to the measured shifts of 12 sites. It misses those by nearly a fifth of their range, so the shift isn't given as a value."]}, "run_times": {"this_property": ["r²SCAN single point with electric field gradients (7 atoms, 2,304 k-points): 2.5 min on 4 vCPUs (Intel Xeon).", "r²SCAN single point with electric field gradients on a coarser k-mesh as a check (7 atoms, 1,152 k-points): 53 s on 4 vCPUs (Intel Xeon).", "r²SCAN single point (7 atoms, 528 k-points): 34 s on 4 vCPUs (Intel Xeon).", "Together these used 16 vCPU-minutes."]}}